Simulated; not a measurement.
{"material": "amorphous SiO₂/largely crystalline HfO₂ with an oxide layer of 50% Ac and 50% P", "family": "dipole layers between amorphous silica and largely crystalline hafnia", "design": {"dopant": "P", "codopant": "Ac", "share": 50}, "added_cations_1e14_per_cm2": {"Ac": 3.63, "P": 3.63}, "method": "Learned potentials made this structure. NEP89 quenched the two films, and PET-MAD relaxed them, and then, with every mass set to 25 u, melted the middle of the stack at 5000 K, held it at 3200 K for 4.5 ps, cooled it to 1400 K in 9 ps and then to 100 K, and relaxed it. r²SCAN at 500 eV (PAW, Γ point, dipole correction) then relaxed it for up to 12 steps, towards 0.12 eV/Å. Atoms tagged 0 stayed where the potentials put them, and those tagged 2 moved as one body. The undoped stacks' and crystalline oxides' values were calculated beforehand in the DFT code, with the same PAW files. A threshold shift is the vacuum step of a blank, which is the same stack with a layer of HfO₂, less this stack's. In trials with P alone, no chain of bonds joined the silica to the hafnia in 3 of 16 cells. The shift of such a cell is that of two separate faces with the oxide between them, and not of a bonded gate stack.", "check_against_measurements": "This method missed its check: for six elements, differences between mean shifts were 0.32 V off, where 0.25 was allowed and predicting no change gives 0.44. That supports a large change's direction, and not its size. The other quantities are unchecked. No measured shift was compared for Ac. No measured shift was compared for P.", "limits": "There is no silicon channel, gate metal or fixed charge, and the layer was put at the interface by hand. The potentials have no explicit long-range electrostatics. PET-MAD's energies favour large dipoles more than r²SCAN's do, so it probably exaggerates differences between layers. The slab's free faces can set its gap. The melt's height is fixed by an assumed volume for each oxide, which the added thickness mostly repeats.", "note": "This is one small glass. Its step scatters from glass to glass by 0.6 to 1.2 V, depending on the layer, so only the mean of many is a prediction. A state's shares are as the DFT code divides it among the atoms, and another division would give other shares.", "zero_of_the_shifts": "The blank only adds HfO₂ to HfO₂, which should shift nothing, yet its vacuum step lies 0.26 ± 0.05 V from that of the stack with no layer, for an unknown cause. So the zero of these shifts is unsure by about that much, and those from the blank were mostly more negative than the measured ones.", "threshold_shift_of_all_cells_V": {"mean": -0.328, "standard_error": 0.091, "cells": 127, "mean_from_the_stack_with_no_layer": -0.067}, "r2SCAN": {"vacuum_step_hafnia_less_silica_eV": -0.955, "slab_gap_eV": 4.356, "highest_filled_state_shares": {"O": 0.95, "Si": 0.0, "Hf": 0.05, "Ac": 0.0, "P": 0.0}, "lowest_empty_state_shares": {"O": 0.48, "Si": 0.0, "Hf": 0.45, "Ac": 0.06, "P": 0.01}, "threshold_shift_V": -0.886, "largest_force_left_eV_per_angstrom": 0.083, "dopants": {"Ac": {"effective_coordination_number": 5.14, "oxygen_bond_angstrom": 2.524, "share_of_its_oxygens_on_Si": 0.25, "share_of_its_oxygens_on_Hf": 0.55}, "P": {"effective_coordination_number": 3.96, "oxygen_bond_angstrom": 1.538, "share_of_its_oxygens_on_Si": 0.19, "share_of_its_oxygens_on_Hf": 0.44}}, "Si_O_Si_bridges": 44, "oxygens_on_one_Si": 9, "O_O_bonds": 0}, "structure_from_the_learned_potentials": {"cell_angstrom": [10.5, 10.5, 30.0], "elements": "O Si O Si O O Si Si O Si O Si O O O O Si O O O O Si Si O O O Si O O O O O Si O O O O Si O O O O Si O O Si Si Si O O O Si O O Si O O O O O O Si Si O O O O O Si Si Si Si O Hf O O Hf O O O Hf Hf O O O Hf O Hf O Hf O O Hf O O O O Hf O O O O O Hf Hf O O Hf Hf O O Hf Hf O Hf O O Hf O O O O O O O O Hf O Hf O Hf O O O O O O Hf O O O Hf Hf Hf O O O Ac P O O O O P O O O P O O Ac Ac O O O O Ac P", "tags": "001110000111110001010111100110010101011101101011111100110110000000000011112222222112121111212222121111112121222222222121111222211122121211112111111111111111111111111111", "positions_angstrom": [[10.264, 2.8, 5.287], [2.263, 7.018, 6.831], [3.895, 6.775, 17.467], [6.727, 0.053, 12.085], [4.223, 8.0, 12.846], [3.798, 2.827, 8.076], [10.419, 5.594, 7.327], [8.931, 3.667, 5.796], [3.517, 6.931, 5.828], [3.221, 6.825, 15.972], [6.589, 9.858, 10.605], [4.272, 2.276, 9.554], [7.469, 4.19, 11.399], [4.328, 0.689, 9.88], [2.628, 7.058, 8.412], [5.298, 7.05, 7.652], [6.586, 6.3, 8.244], [3.665, 10.416, 14.573], [7.691, 7.498, 8.309], [8.544, 6.569, 10.545], [1.378, 5.684, 6.648], [7.697, 8.986, 14.387], [4.677, 9.106, 13.963], [8.688, 2.594, 9.668], [0.891, 0.578, 10.605], [4.754, 1.205, 6.135], [3.985, 2.627, 6.472], [4.419, 8.618, 9.725], [1.019, 2.873, 12.118], [5.816, 10.239, 8.105], [1.142, 0.468, 5.917], [3.794, 8.131, 15.271], [9.658, 3.0, 8.357], [5.34, 10.269, 12.853], [2.437, 2.69, 5.923], [3.933, 5.278, 13.039], [10.167, 6.987, 8.103], [7.174, 5.743, 10.974], [5.82, 2.803, 9.841], [6.11, 8.795, 14.748], [7.506, 3.908, 5.009], [1.844, 8.576, 10.417], [5.311, 9.938, 9.61], [3.308, 9.922, 7.227], [8.39, 9.477, 15.741], [5.055, 7.336, 6.065], [0.729, 9.62, 9.852], [9.063, 7.499, 9.241], [6.257, 5.66, 9.656], [7.162, 1.608, 11.746], [9.752, 8.854, 9.874], [4.461, 6.541, 12.183], [1.452, 8.335, 6.323], [1.031, 9.946, 8.323], [3.092, 7.709, 9.818], [2.963, 2.591, 10.505], [5.306, 8.948, 5.841], [3.522, 6.524, 10.842], [1.589, 6.636, 16.125], [5.923, 6.235, 5.199], [10.247, 4.506, 8.509], [1.723, 9.815, 6.902], [6.281, 4.722, 5.77], [6.855, 5.044, 7.26], [4.933, 3.802, 5.842], [8.547, 2.899, 7.178], [9.44, 5.187, 6.105], [0.447, 2.175, 7.772], [0.943, 2.064, 6.202], [4.836, 10.209, 6.799], [1.816, 1.728, 11.335], [7.305, 2.761, 10.586], [4.212, 0.103, 21.431], [0.965, 9.312, 19.241], [0.739, 6.457, 24.927], [0.734, 8.899, 24.989], [9.488, 2.511, 24.566], [2.484, 6.506, 22.969], [4.234, 6.456, 24.926], [2.485, 1.259, 22.985], [2.484, 7.752, 24.558], [5.845, 2.465, 18.263], [7.874, 9.913, 13.058], [9.485, 9.231, 23.176], [6.099, 6.597, 19.678], [5.987, 2.511, 24.566], [4.408, 1.152, 19.167], [5.964, 0.672, 20.677], [9.094, 1.217, 16.915], [2.424, 6.72, 20.818], [5.982, 6.51, 22.968], [6.28, 2.696, 20.346], [0.738, 5.094, 23.451], [2.485, 3.977, 23.169], [7.736, 8.899, 24.991], [0.736, 3.656, 24.985], [7.808, 0.229, 21.322], [9.485, 7.755, 24.559], [7.577, 2.372, 15.188], [2.287, 5.623, 19.152], [9.605, 10.353, 19.23], [7.079, 8.302, 18.151], [4.649, 3.065, 16.744], [9.478, 6.377, 20.831], [4.236, 10.346, 23.467], [0.831, 0.078, 21.313], [9.488, 6.507, 22.972], [0.967, 3.99, 19.623], [7.737, 10.347, 23.469], [5.987, 3.982, 23.172], [7.737, 1.214, 24.944], [2.486, 2.509, 24.567], [0.736, 10.346, 23.467], [9.489, 3.977, 23.167], [7.739, 5.093, 23.448], [0.739, 1.212, 24.943], [4.234, 8.897, 24.987], [9.588, 1.05, 20.852], [4.237, 1.211, 24.942], [6.814, 0.566, 18.446], [4.134, 5.415, 21.331], [10.071, 8.356, 17.896], [9.952, 2.756, 20.021], [5.987, 9.235, 23.179], [7.739, 3.656, 24.981], [5.986, 1.263, 22.985], [5.985, 7.753, 24.558], [3.612, 5.241, 15.606], [8.347, 9.9, 17.688], [1.594, 0.844, 19.128], [4.235, 5.093, 23.45], [2.485, 9.232, 23.176], [7.831, 5.176, 21.287], [9.486, 1.258, 22.986], [2.85, 8.458, 19.871], [7.734, 6.459, 24.922], [2.456, 3.1, 20.546], [2.661, 1.208, 20.751], [0.742, 5.26, 21.303], [1.976, 9.52, 17.496], [4.235, 3.654, 24.983], [10.464, 6.569, 17.305], [3.542, 4.671, 17.669], [5.908, 4.791, 20.683], [7.638, 5.266, 14.29], [7.631, 3.187, 17.497], [10.112, 5.696, 13.811], [1.121, 1.41, 16.87], [3.23, 1.218, 13.823], [6.117, 6.396, 12.036], [9.973, 5.54, 18.964], [0.54, 7.705, 20.552], [8.152, 7.878, 20.381], [8.828, 6.165, 14.465], [4.296, 2.26, 13.568], [2.156, 1.914, 14.698], [2.59, 0.774, 12.486], [6.814, 7.934, 19.643], [5.877, 9.043, 20.144], [9.045, 6.356, 16.002], [1.681, 4.402, 13.678], [5.711, 3.897, 14.535], [5.091, 4.334, 18.876], [1.81, 3.573, 17.727], [9.822, 3.351, 16.087], [8.448, 7.582, 13.921], [4.245, 9.17, 17.988], [8.524, 2.59, 16.36]]}, "structure_after_r2SCAN": {"cell_angstrom": [10.5, 10.5, 30.0], "elements": "O Si O Si O O Si Si O Si O Si O O O O Si O O O O Si Si O O O Si O O O O O Si O O O O Si O O O O Si O O Si Si Si O O O Si O O Si O O O O O O Si Si O O O O O Si Si Si Si O Hf O O Hf O O O Hf Hf O O O Hf O Hf O Hf O O Hf O O O O Hf O O O O O Hf Hf O O Hf Hf O O Hf Hf O Hf O O Hf O O O O O O O O Hf O Hf O Hf O O O O O O Hf O O O Hf Hf Hf O O O Ac P O O O O P O O O P O O Ac Ac O O O O Ac P", "tags": "001110000111110001010111100110010101011101101011111100110110000000000011112222222112121111212222121111112121222222222121111222211122121211112111111111111111111111111111", "positions_angstrom": [[10.264, 2.8, 5.287], [2.263, 7.018, 6.831], [4.608, 7.0, 17.362], [6.891, 0.071, 11.984], [4.39, 8.019, 12.824], [3.798, 2.827, 8.076], [10.419, 5.594, 7.327], [8.931, 3.667, 5.796], [3.517, 6.931, 5.828], [3.768, 6.934, 15.955], [6.727, 9.867, 10.506], [4.298, 2.306, 9.562], [7.518, 4.204, 11.4], [4.424, 0.729, 9.92], [2.628, 7.058, 8.412], [5.298, 7.05, 7.652], [6.586, 6.3, 8.244], [3.97, 10.537, 14.498], [7.691, 7.498, 8.309], [8.598, 6.57, 10.527], [1.378, 5.684, 6.648], [7.96, 9.24, 14.371], [4.909, 9.152, 13.915], [8.703, 2.613, 9.649], [0.984, 0.536, 10.646], [4.754, 1.205, 6.135], [3.985, 2.627, 6.472], [4.446, 8.653, 9.718], [1.048, 2.815, 12.148], [5.816, 10.239, 8.105], [1.142, 0.468, 5.917], [4.134, 8.269, 15.195], [9.658, 3.0, 8.357], [5.517, 10.194, 12.706], [2.437, 2.69, 5.923], [4.051, 5.27, 13.017], [10.167, 6.987, 8.103], [7.236, 5.758, 10.967], [5.838, 2.875, 9.821], [6.382, 9.001, 14.733], [7.506, 3.908, 5.009], [1.871, 8.542, 10.413], [5.366, 9.955, 9.622], [3.308, 9.922, 7.227], [8.651, 9.826, 15.686], [5.055, 7.336, 6.065], [0.771, 9.608, 9.864], [9.076, 7.518, 9.233], [6.295, 5.67, 9.665], [7.228, 1.637, 11.67], [9.78, 8.86, 9.87], [4.549, 6.546, 12.184], [1.452, 8.335, 6.323], [1.031, 9.946, 8.323], [3.14, 7.708, 9.815], [2.978, 2.608, 10.479], [5.306, 8.948, 5.841], [3.622, 6.54, 10.826], [2.147, 6.708, 16.161], [5.923, 6.235, 5.199], [10.247, 4.506, 8.509], [1.723, 9.815, 6.902], [6.281, 4.722, 5.77], [6.855, 5.044, 7.26], [4.933, 3.802, 5.842], [8.547, 2.899, 7.178], [9.44, 5.187, 6.105], [0.447, 2.175, 7.772], [0.943, 2.064, 6.202], [4.836, 10.209, 6.799], [1.887, 1.722, 11.361], [7.325, 2.798, 10.549], [5.253, 0.428, 21.388], [1.914, 9.531, 19.112], [1.77, 6.801, 24.873], [1.765, 9.242, 24.935], [10.52, 2.855, 24.512], [3.516, 6.85, 22.915], [5.265, 6.8, 24.872], [3.517, 1.602, 22.931], [3.516, 8.096, 24.504], [6.827, 2.792, 18.193], [8.077, 10.071, 12.973], [10.516, 9.575, 23.122], [7.074, 6.906, 19.615], [7.019, 2.854, 24.512], [5.474, 1.479, 19.121], [6.988, 0.982, 20.585], [9.948, 1.44, 16.572], [3.434, 6.997, 20.759], [7.013, 6.854, 22.914], [7.317, 3.034, 20.276], [1.769, 5.437, 23.397], [3.517, 4.32, 23.115], [8.768, 9.243, 24.937], [1.767, 3.999, 24.931], [8.837, 0.52, 21.26], [10.517, 8.098, 24.505], [8.337, 2.641, 14.932], [3.358, 5.8, 19.2], [10.702, 10.807, 18.99], [7.965, 8.619, 18.075], [5.529, 3.274, 16.71], [10.461, 6.708, 20.785], [5.267, 10.689, 23.413], [1.829, 0.408, 21.238], [10.52, 6.85, 22.918], [1.94, 4.289, 19.602], [8.768, 10.69, 23.415], [7.018, 4.325, 23.118], [8.768, 1.557, 24.89], [3.518, 2.852, 24.513], [1.767, 10.689, 23.414], [10.521, 4.32, 23.113], [8.77, 5.437, 23.394], [1.77, 1.555, 24.889], [5.265, 9.241, 24.933], [10.592, 1.329, 20.751], [5.268, 1.555, 24.888], [7.882, 0.911, 18.483], [5.162, 5.704, 21.289], [10.792, 8.654, 17.77], [10.932, 3.04, 19.949], [7.018, 9.579, 23.125], [8.771, 4.0, 24.928], [7.018, 1.606, 22.931], [7.016, 8.097, 24.504], [4.255, 5.391, 15.598], [9.226, 10.222, 17.565], [2.817, 0.92, 19.0], [5.267, 5.436, 23.396], [3.516, 9.575, 23.122], [8.834, 5.51, 21.236], [10.518, 1.601, 22.932], [3.833, 8.695, 19.76], [8.765, 6.802, 24.868], [3.371, 3.323, 20.521], [3.68, 1.448, 20.674], [1.733, 5.586, 21.262], [2.776, 9.615, 17.349], [5.266, 3.998, 24.929], [10.984, 6.832, 17.195], [4.439, 4.867, 17.625], [6.917, 5.091, 20.598], [7.907, 5.561, 14.362], [8.579, 3.414, 17.267], [10.337, 5.978, 13.7], [1.942, 1.615, 16.86], [3.632, 1.326, 13.68], [6.218, 6.387, 12.059], [10.901, 5.842, 18.924], [1.523, 7.995, 20.472], [9.142, 8.194, 20.258], [9.12, 6.437, 14.466], [4.798, 2.194, 13.306], [2.704, 2.169, 14.595], [2.805, 0.844, 12.459], [7.768, 8.253, 19.573], [6.851, 9.351, 20.108], [9.479, 6.593, 15.98], [1.704, 4.429, 13.68], [6.12, 3.989, 14.293], [6.094, 4.647, 18.773], [2.694, 3.781, 17.743], [10.639, 3.593, 15.71], [8.743, 7.858, 13.958], [5.122, 9.375, 17.811], [9.34, 2.822, 16.043]]}, "run_times": ["melt and quench of 2 cells with the learned potential PET-MAD, 64 runs (168 atoms): 2,144 to 7,727 s each on 4 vCPUs (AMD EPYC, Intel Xeon).", "r²SCAN relaxation, 127 runs (168 atoms): 392 to 2,006 s each on 16 vCPUs (AMD EPYC, Intel Xeon).", "HSE06 single point, 4 runs (168 atoms): 931 to 1,715 s each on 16 vCPUs (AMD EPYC, Intel Xeon)."]}